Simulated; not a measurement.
{"reaction": "MoO2Cl2 + SiH4 → MoO2HCl + SiH3Cl", "what": "Exchange of Cl in dichlorodioxomolybdenum with SiH4, giving the hydride and SiH3–Cl, in the gas", "about": "Each species is calculated as one uncharged molecule in vacuum, in its lowest form found, whatever its form in a real solid, liquid or vapour. Molecules are chosen to fill series, and some have never been made.", "series": ["Exchange of X in MoO2X2 with SiH4, giving the hydride and SiH3–X, in the gas", "Exchange of Cl in MoO2Cl2 with a co-reactant, in the gas"], "method": {"program": "The DFT code, in Gaussian basis sets, with all electrons and scalar relativity (X2C).", "structures": "Shapes, conformers and spins were searched with the learned potential OrbMol-v2. The lowest few of each spin were then relaxed in PBE0-D3(BJ), which also gave the harmonic vibrations. That used x2c-TZVPPall on C and H, and the energies' basis on other atoms.", "energies": "Single points on those structures, each with a search for lower electronic states, in x2c-TZVPPall (quadruple zeta from K on) with added diffuse functions, and with no counterpoise correction. Open shells are unrestricted, and so is a singlet where that lowers it. Each species has the spin that is lowest in ωB97M-V, which is the main method. ωB97M(2) is a double hybrid.", "CCSD(T)": "On restricted Hartree–Fock orbitals, in x2c-TZVPPall, plus MP2's change on going to x2c-QZVPPall with added diffuse functions. Hf to Hg instead have cc-pwCVTZ-PP and cc-pwCVQZ-PP, with core potentials. The valence is correlated, with any shells just under it, and the rest is frozen. It isn't extrapolated to a complete basis.", "thermal_terms": "An ideal gas at 1 bar, of rigid rotors with PBE0-D3(BJ)'s unscaled harmonic vibrations. The entropy of modes under about 100 cm⁻¹ is damped by Grimme's formula. Only one conformer counts, so entropies and free energies of floppy molecules are rough. All the methods share these terms, and the spin–orbit shift.", "charges_and_bond_orders": "Intrinsic charges and spin populations come from the DFT code's own form of intrinsic atomic orbitals, and bond orders are Wiberg–Mayer indices in similar orbitals.", "spin_orbit_coupling": "Its shift is that of self-consistent two-component PBE0, in a triple-zeta basis with spin–orbit core potentials on heavy atoms. A light degenerate radical has its first-order lowering instead, and a free F, Cl or Br atom has its hydride's shift plus that lowering (an atom's from the DFT code's built-in PBE atom)."}, "check_against_measurements": "This reaction counts as unchecked, as the check had too few cases like it. On 30 measured exchange enthalpies (nearly all the mean, per ligand, of replacing all of a centre's halides, methyls or hydrides with HF or water), ωB97M-V is off by a mean of 5 kJ/mol (11%), and passes the marks that were set beforehand.", "check_of_the_search": "Of 139 random reactions that were searched again, with 2.5 times the effort and other random starts, 0 of 263 species and 2 of 32 saddles came out over 4 kJ/mol lower. The largest fall in a barrier was 41 kJ/mol (13%). The reaction enthalpies moved by a mean of 0.1 kJ/mol (0.04%). That leaves out 1 whose repeat hadn't ended.", "products_less_reactants": {"enthalpy_at_298_K_kJ_per_mol": {"ωB97M-V": 38.8, "PBE0-D3(BJ)": 48.8, "r²SCAN-D4": 58.0, "ωB97M(2)": 50.6, "CCSD(T)": 43.0}, "agreement": "The 5 values agree on its sign. They span 19 kJ/mol, or 49% of ωB97M-V's.", "its_parts_kJ_per_mol": {"ωB97M-V electronic energy": 39.6, "spin–orbit shift": 0.0, "PBE0-D3(BJ) zero-point energy": 1.3, "heating to 298 K": -2.0}, "PBE0-D3(BJ)_entropy_at_298_K_J_per_mol_K": 23, "ωB97M-V_Gibbs_energy_at_1_bar_kJ_per_mol": {"298 K": 32, "500 K": 27, "700 K": 22}, "D3(BJ)_dispersion's_part_of_PBE0's_value_kJ_per_mol": 1.9}, "barrier": {"path": "One step, in the reactant's spin, in which one molecule of silane passes a hydrogen to the centre and takes the ligand, through a four-membered ring. No other mechanism was searched, and one may be faster.", "search": "It's the lowest found in 16 tries with the learned potential OrbMol-v2, refined in PBE0-D3(BJ). It was followed downhill to both sides in PBE0-D3(BJ) too.", "check_against_measurements": "This kind of step is unchecked, as the check had no such case. A check on 9 measured activation energies (of β-hydride elimination from alkyls of B, Al and Ga, and of the decay of SiH4, Si2H6 and GeH4) missed its marks, as only 5 gave a saddle in PBE0. With ωB97M-V added for such saddles, 9 of the same cases give one, and ωB97M-V is off by a mean of 10 kJ/mol (6.3%), and most on Si2H6, whose saddle lies under its products. Its changes between like molecules are 83% off, and too few are clear for a verdict.", "from_the_separate_reactants_to_the_saddle_without_tunnelling": {"enthalpy_at_298_K_kJ_per_mol": {"ωB97M-V": 106.9, "PBE0-D3(BJ)": 97.5, "r²SCAN-D4": 104.2, "ωB97M(2)": 107.7, "CCSD(T)": 105.0}, "agreement": "The 5 values agree on its sign. They span 10 kJ/mol, or 9% of ωB97M-V's.", "its_parts_kJ_per_mol": {"ωB97M-V electronic energy": 104.0, "spin–orbit shift": 0.0, "PBE0-D3(BJ) zero-point energy": 5.6, "heating to 298 K": -2.7}, "PBE0-D3(BJ)_entropy_at_298_K_J_per_mol_K": -136, "ωB97M-V_Gibbs_energy_at_1_bar_kJ_per_mol": {"298 K": 148, "500 K": 177, "700 K": 206}, "D3(BJ)_dispersion's_part_of_PBE0's_value_kJ_per_mol": -13.7}, "saddle_in_PBE0-D3(BJ)": {"imaginary_wavenumber_cm⁻¹": 292, "breaking": [{"bond": "Si–H", "length_Å": 1.686, "order": 0.42}, {"bond": "Mo–Cl", "length_Å": 2.492, "order": 0.44}], "forming": [{"bond": "Mo–H", "length_Å": 1.813, "order": 0.36}, {"bond": "Cl–Si", "length_Å": 2.379, "order": 0.43}], "moving_hydrogen's_intrinsic_charge_e": -0.21, "centre's_intrinsic_charge_e": 1.52, "atoms_Å": "Mo 0.000 0.000 0.000; O -0.142 -1.424 -0.851; O -1.447 0.319 0.759; Cl 1.523 -0.379 1.653; Cl 1.597 1.792 -0.669; Si 0.070 2.051 -2.474; H -0.622 0.917 -1.435; H 0.637 3.415 -2.589; H -1.375 2.251 -2.789; H 0.687 1.085 -3.401"}}, "rates": {"method": "Transition-state theory for this one path, with no tunnelling or recrossing, for a free precursor molecule in 100 Pa of the co-reactant. It's capped where the step or its reverse would outrun the collisions of hard spheres 5 Å across. It's the forward rate alone, in the high-pressure limit, so a small molecule at a reactor's pressure can be far slower, and a surface far faster. The rates aren't checked against measurements, and an error of 10 kJ/mol changes one 8-fold at 300 °C. The methods share their entropies, whose error can be tenfold too, and isn't in the spread.", "200 °C": {"log10_of_the_rate_per_s": {"ωB97M-V": -9.1, "PBE0-D3(BJ)": -8.1, "r²SCAN-D4": -8.8, "ωB97M(2)": -9.2, "CCSD(T)": -8.9}, "spread_across_methods_in_powers_of_ten": 1.1, "in_ωB97M-V": {"set_by": "the saddle", "ΔH_kJ_per_mol": 108, "log10_of_the_prefactor_of_exp(−ΔH/RT)_per_s": 2.8}}, "300 °C": {"log10_of_the_rate_per_s": {"ωB97M-V": -7.0, "PBE0-D3(BJ)": -6.1, "r²SCAN-D4": -6.8, "ωB97M(2)": -7.1, "CCSD(T)": -6.8}, "spread_across_methods_in_powers_of_ten": 0.9, "in_ωB97M-V": {"set_by": "the saddle", "ΔH_kJ_per_mol": 108, "log10_of_the_prefactor_of_exp(−ΔH/RT)_per_s": 2.9}}, "400 °C": {"log10_of_the_rate_per_s": {"ωB97M-V": -5.5, "PBE0-D3(BJ)": -4.8, "r²SCAN-D4": -5.3, "ωB97M(2)": -5.6, "CCSD(T)": -5.4}, "spread_across_methods_in_powers_of_ten": 0.8, "in_ωB97M-V": {"set_by": "the saddle", "ΔH_kJ_per_mol": 109, "log10_of_the_prefactor_of_exp(−ΔH/RT)_per_s": 2.9}}}, "species": [{"species": "MoO2Cl2", "name": "dichlorodioxomolybdenum", "formula": "Cl2MoO2", "spin": "singlet", "starts_relaxed": {"by the learned potential": 16, "by DFT, until clearly higher": 3}, "in_PBE0-D3(BJ)": {"bonds_to_the_centre": [{"ligand": "O", "count": 2, "distances_Å": {"Mo–O": 1.66}, "bond_order": 1.88, "relaxed_force_constant_N_per_m": 878, "ligand's_intrinsic_charge_e": -0.46}, {"ligand": "Cl", "count": 2, "distances_Å": {"Mo–Cl": 2.246}, "bond_order": 0.85, "relaxed_force_constant_N_per_m": 282, "ligand's_intrinsic_charge_e": -0.33}], "angles_degrees": {"Cl–Mo–Cl": [111], "Cl–Mo–O": [110], "O–Mo–O": [107]}, "centre's_charge_e": {"intrinsic": 1.57, "Bader": 2.49}, "dipole_moment_D": 1.17, "highest_filled_level_eV": -9.98, "orbital_gap_eV": 6.18, "zero_point_energy_kJ_per_mol": 24.6, "entropy_at_298_K_J_per_mol_K": 338, "strongest_harmonic_infrared_bands_[cm⁻¹,km/mol]": [[243, 3], [447, 30], [462, 118], [1036, 182], [1073, 121]], "atoms_Å": "Mo 0.000 0.000 0.000; O -0.266 -1.165 -1.152; O -1.480 0.655 0.369; Cl 0.886 -0.942 1.836; Cl 1.343 1.594 -0.836"}}, {"species": "SiH4", "name": "silane", "formula": "H4Si", "smiles": "[SiH4]", "spin": "singlet"}, {"species": "MoO2HCl", "name": "chlorohydridodioxomolybdenum", "formula": "HClMoO2", "spin": "singlet", "starts_relaxed": {"by the learned potential": 16, "by DFT, until clearly higher": 3}, "in_PBE0-D3(BJ)": {"bonds_to_the_centre": [{"ligand": "O", "count": 2, "distances_Å": {"Mo–O": 1.662}, "bond_order": 1.9, "relaxed_force_constant_N_per_m": 875, "ligand's_intrinsic_charge_e": -0.47}, {"ligand": "H", "count": 1, "distances_Å": {"Mo–H": 1.708}, "bond_order": 0.77, "relaxed_force_constant_N_per_m": 221, "ligand's_intrinsic_charge_e": -0.22}, {"ligand": "Cl", "count": 1, "distances_Å": {"Mo–Cl": 2.247}, "bond_order": 0.85, "relaxed_force_constant_N_per_m": 279, "ligand's_intrinsic_charge_e": -0.35}], "angles_degrees": {"Cl–Mo–H": [111], "Cl–Mo–O": [114], "H–Mo–O": [104], "O–Mo–O": [108]}, "centre's_charge_e": {"intrinsic": 1.51, "Bader": 2.37}, "dipole_moment_D": 1.52, "highest_filled_level_eV": -9.89, "orbital_gap_eV": 6.08, "zero_point_energy_kJ_per_mol": 38.8, "entropy_at_298_K_J_per_mol_K": 315, "strongest_harmonic_infrared_bands_[cm⁻¹,km/mol]": [[446, 40], [615, 30], [1037, 204], [1076, 106], [1954, 87]], "atoms_Å": "Mo 0.000 0.000 0.000; O 0.552 -1.567 0.055; O 0.205 0.573 -1.546; H 1.135 0.879 0.925; Cl -2.080 0.265 0.806"}}, {"species": "SiH3Cl", "name": "chlorosilane", "formula": "H3ClSi", "spin": "singlet", "starts_relaxed": {"by the learned potential": 16, "by DFT, until clearly higher": 3}, "in_PBE0-D3(BJ)": {"bonds_to_the_centre": [{"ligand": "H", "count": 3, "distances_Å": {"Si–H": 1.48}, "bond_order": 0.94, "relaxed_force_constant_N_per_m": 290, "ligand's_intrinsic_charge_e": -0.12}, {"ligand": "Cl", "count": 1, "distances_Å": {"Si–Cl": 2.055}, "bond_order": 0.91, "relaxed_force_constant_N_per_m": 284, "ligand's_intrinsic_charge_e": -0.34}], "angles_degrees": {"Cl–Si–H": [108], "H–Si–H": [110]}, "centre's_charge_e": {"intrinsic": 0.7, "Bader": 2.76}, "dipole_moment_D": 1.29, "highest_filled_level_eV": -9.04, "orbital_gap_eV": 8.58, "zero_point_energy_kJ_per_mol": 68.4, "entropy_at_298_K_J_per_mol_K": 251, "strongest_harmonic_infrared_bands_[cm⁻¹,km/mol]": [[548, 68], [654, 44], [940, 341], [2242, 52], [2255, 182]], "atoms_Å": "Si 0.000 0.000 0.000; H 1.077 -0.801 -0.624; H 0.398 1.422 0.091; H -0.330 -0.532 1.341; Cl -1.676 -0.131 -1.182"}}], "run_times": ["search over shapes, conformers and spins, with the learned potential OrbMol-v2, 4 runs (5 atoms): 10 to 28 s each on 4 vCPUs (AMD EPYC).", "PBE0-D3(BJ) relaxations and vibrations, in the DFT code, 4 runs (5 atoms): 10 to 180 s each on 4 vCPUs (AMD EPYC).", "single points in four functionals, with PBE0's charges and bond orders, in the DFT code, 5 runs (5 to 10 atoms): 12 to 77 s each on 4 vCPUs (AMD EPYC).", "PBE0 single points without and with spin–orbit coupling, in the DFT code, 5 runs (5 to 10 atoms): 2 to 16 s each on 4 vCPUs (AMD EPYC).", "CCSD(T) in a triple-zeta basis, and MP2 in a quadruple-zeta one, in the DFT code, 2 runs (5 atoms): 15 to 23 s each on 8 vCPUs (AMD EPYC).", "CCSD(T) in a triple-zeta basis, and MP2 in a quadruple-zeta one, in the DFT code, 2 runs (5 atoms): 5 to 6 s each on 4 vCPUs (AMD EPYC).", "search for the saddle point, with the learned potential OrbMol-v2 (10 atoms): 147 s on 4 vCPUs (AMD EPYC).", "PBE0-D3(BJ) saddle search and vibrations, in the DFT code (10 atoms): 608 s on 4 vCPUs (AMD EPYC).", "CCSD(T) in a triple-zeta basis, and MP2 in a quadruple-zeta one, in the DFT code (10 atoms): 64 s on 16 vCPUs (AMD EPYC)."]}